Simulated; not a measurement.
{"formula": "InGaUCl6", "space_group": "P-31c", "property": "refractive index and optical absorption", "method": {"name": "r²SCAN+U by independent particles, moved to HSE06's gap, without excitons, local fields, phonons or spin–orbit coupling", "program": "dft", "known_error": "We have no test on magnets, and in our tests on 54 other crystals with direct gaps over 1.2 eV, it missed the refractive index measured below the gap by 3% on average."}, "notes": ["In a magnet one shift for all transitions is crude, and those within an ion's own shell, which colour many such crystals, are missing. With uranium, spin–orbit coupling could lower the edge by anything from almost nothing to about 1.2 eV, and no value from this spectrum is corrected for that. If p, d or f levels of uranium form a band edge, spin–orbit coupling mixes them, which can brighten a weak or forbidden transition, though not one that parity forbids. r²SCAN+U misplaces the f levels of uranium, so the transitions from or to them are unreliable.", "Spin–orbit coupling, which is left out, splits a partly filled f shell, and may change the gap and this spectrum markedly.", "The onsets share the error of HSE06's gap. We have no test on such magnets, and in our tests on four magnetic dioxides of actinides HSE06 missed the measured gap by 0.3 eV on average.", "The remaining notes are on the crystal's structure and ground state.", "The ground state's moments on uranium are the spins alone, without the orbital moments that spin–orbit coupling brings. The real moments on uranium, and their order, may be quite different, or they may vanish.", "In our tests on UO₂, CeO₂ and CeF₃, the gap in r²SCAN+U was about 1 to 3 eV too narrow (against the measured gaps in Chen and Kaltsoyannis, J. Phys. Chem. C 126, 11426, 2022; Lukens et al., Chemical Science, 2023; and Itoh et al., Journal of Luminescence, 2009).", "With spin–orbit coupling a gap in r²SCAN+U is usually too narrow, so it needn't be nearer the real one than the gap without.", "r²SCAN+U can choose the wrong magnetic order, or give one to a crystal that really has none."], "caution": "The crystal's structure or ground state is in some doubt; see the notes after the results.", "values": {"refractive_index_at_long_wavelengths": 1.85, "electronic_permittivity": 3.41, "refractive_index_at_589_nm": 1.91, "refractive_index_at_589_nm_by_polarisation": {"across c": 1.93, "along c": 1.87}, "birefringence_at_long_wavelengths": 0.053, "birefringence_at_589_nm": 0.061, "abbe_number": null, "onset_of_direct_absorption_at_1_per_μm_eV": 2.98, "onset_above_band_gap_eV": 0.53, "onset_of_direct_absorption_at_10_per_μm_eV": 3.58, "direct_absorption_at_589_nm_per_μm": 0, "efficiency_of_an_ideal_solar_cell_0.5_μm_thick_by_direct_absorption_percent": 5.3}, "structure": {"cell": {"a": 7.45, "c": 12.699}, "sites": [["In", "2b", 0, 0, 0], ["Ga", "2c", "1/3", "2/3", 0.25], ["U", "2d", "2/3", "1/3", 0.25], ["Cl", "12i", 0.0358, 0.3825, 0.6312]], "relaxed_in": "r²SCAN+U (U = 1 eV on uranium)", "starting_structure": "a calculated one from the Alexandria database"}, "ground_state": {"method": "r²SCAN+U", "program": "dft", "energy_above_hull_meV_per_atom": 122, "magnetic_order": "ferromagnetic", "kind_of_order_is_decided_in_this_method": false}, "notes_on_the_results": {"notes": ["Every transition is moved up by 1.17 eV, which makes the least direct gap 2.51 eV, as in HSE06. The band gap in HSE06 is 2.45 eV, and without phonons nothing is absorbed between the two.", "The transition across r²SCAN+U's least direct gap, at Γ, is weak: its Kane energy 2|p|²/m is 0.03 eV, as a mean over polarisations (0.04 across c and 0.00 along c). That is summed over the 4 transitions within about 0.03 eV of the lowest. The first transition at that point whose mean Kane energy is 1 eV or more lies 2.29 eV higher.", "Direct absorption that is under 1 per μm, but can still matter in a thick piece, begins at the least direct gap of 2.51 eV.", "The polarisations' onsets lie close together: their spread, from where one reaches 1 per μm to where all do, is 0.03 eV.", "Up to 10 eV, the mean ε₂, smoothed by 0.1 eV, has peaks of 0.64 at 3.6 eV, 5.4 at 6.1 eV and 5.7 at 7.8 eV.", "The mean index rises by 0.0599 from 656 to 486 nm, for an Abbe number of 15.2, which doesn't count, since the crystal absorbs at or near those wavelengths.", "Sunlight (AM1.5G) offers 6.8 mA/cm² above the band gap of 2.45 eV, of which a film 500 nm thick on a mirror, with no reflection at its front, absorbs 2.7 by direct transitions. With only the radiative loss of a perfect absorber with that gap, a film's efficiency would be 5.3%.", "The remaining notes are on the crystal's structure and ground state.", "The magnetic order is undecided, since the lowest states are too close to rank with confidence. The spins lie 7.5 Å or more apart and hardly couple, so they would be paramagnetic at all but the lowest temperatures.", "The gap depends on the order: in r²SCAN+U and on the same k-points, another state, with opposed spins and no net moment, has a gap that is 0.17 eV wider."]}, "run_times": {"this_property": ["HSE06 single point with band energies (18 atoms, 18 k-points, bands at 2 k-points, spin-polarised): 10 min on 16 vCPUs (Intel Xeon).", "HSE06 single point with band energies (18 atoms, 18 k-points, bands at 2 k-points, spin-polarised): 1.8 min on 32 vCPUs (AMD EPYC).", "PBEsol+U single point, 2 runs (18 atoms, 2×2×2 k-mesh, spin-polarised): 21 to 26 s each on 4 vCPUs (Intel Xeon).", "PBEsol+U search for the lowest filling of the orbitals (18 atoms, 2×2×2 k-mesh, spin-polarised, light settings): 98 s on 4 vCPUs (Intel Xeon).", "r²SCAN+U single point with independent-particle optics, 2 runs (18 atoms, 75 k-points, spin-polarised): 19 s (1 k-point for the optics, 54 empty bands) and 16 min (129 empty bands, k·p interpolation between the k-points) on 16 vCPUs.", "Together these used 8.2 vCPU-hours."]}}